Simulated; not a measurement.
{"formula": "Y3Ag", "space_group": "Immm", "property": "plasma frequency and Fermi velocity", "method": {"name": "r²SCAN", "program": "The DFT code and BoltzTraP2 26.3.1", "known_error": "In our tests on 28 metals, its plasma frequencies missed the measured ones by 13% in the median and were mostly too high, most of all in the magnets Fe and FeSn, at 1.7 and 2.6 times the measured."}, "notes": ["BoltzTraP2 interpolated the bands from 766 irreducible k-points. The sums over the Fermi surface are at 300 K, without spin–orbit coupling. The plasma frequency is Drude's, unscreened. All electrons are taken to have one mean free path λ, which isn't calculated. Correlations that make electrons heavier are left out."], "caution": "The crystal's structure or ground state is in some doubt; see the notes after the results.", "values": {"plasma_frequency_eV": 3.07, "rms_fermi_velocity_1e5_m_per_s": 2.94, "resistivity_times_mean_free_path_1e-16_ohm_m2": 17.6, "lowest_plasma_frequency_eV": 2.74, "highest_plasma_frequency_eV": 3.47, "resistivity_times_mean_free_path_along_best_axis_1e-16_ohm_m2": 15.7, "resistivity_times_mean_free_path_along_worst_axis_1e-16_ohm_m2": 20.4}, "structure": {"cell": {"a": 3.744, "b": 5.366, "c": 11.379}, "sites": [["Y", "2a", 0, 0, 0], ["Y", "4j", 0.5, 0, 0.2901], ["Ag", "2c", 0.5, 0.5, 0]], "relaxed_in": "r²SCAN", "starting_structure": "a calculated one from the Alexandria database"}, "ground_state": {"method": "r²SCAN", "program": "dft", "energy_above_hull_meV_per_atom": 61, "magnetic_order": "none"}, "notes_on_the_results": {"notes": ["The plasma frequency is 3.47 eV along a, 2.94 along b and 2.74 along c, with a root mean square of 3.07. On their own k-mesh, these sums have 1.19 states per eV and atom at the Fermi level.", "The resistivity times λ is 15.7 × 10⁻¹⁶ Ω m² along a, 17.3 along b and 20.4 along c, with a harmonic mean of 17.6.", "The remaining notes are on the crystal's structure and ground state.", "Another structure of this formula, one from Alexandria in space group P4/mmm, lies 12 meV per atom below the crystal."]}, "run_times": {"this_property": ["r²SCAN single point with band energies, 4 runs (4 atoms, 432 k-points): from 11 s (bands at 112 k-points) to 39 s (bands at 320 k-points) on 4 vCPUs (Intel Xeon), summing to 99 s.", "r²SCAN single point with band energies (4 atoms, 432 k-points, bands at 766 k-points): 10 s on 16 vCPUs (Intel Xeon).", "BoltzTraP2, band interpolation and Boltzmann transport, 3 runs (4 atoms, 4 bands): from 3 s (112 irreducible k-points) to 6 s (766 irreducible k-points) on 4 vCPUs (AMD EPYC), summing to 13 s.", "Together these used 10 vCPU-minutes."]}}